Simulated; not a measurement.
{"formula": "KNiTiS3", "space_group": "P2_1/m", "property": "magnetic ground state among collinear orders", "method": {"name": "r²SCAN", "program": "dft", "known_error": "On insulators without a U in our tests, it told rightly whether a magnet has a net moment or is an antiferromagnet in 124 of 135, missed measured ordered moments by 0.4 μB on average, and gave an order to 9 of 22 that really have none. Its competing phases and elements may have used any of our builds. Put on one zero, their energies agreed within 0.13 meV per atom in nine of ten, but about one magnetic run in fifty ended in another state."}, "notes": ["The moments are spins alone, and a site's is that within a sphere whose radius is about 0.4 of its atom's shortest bond.", "r²SCAN's large moments can open a gap in a chalcogenide or pnictide of Fe, Co or Ni that is really a metal, as FeSe is, though a real gap may also be over twice as wide."], "caution": "Some of these results are doubtful; see the notes after them.", "values": {"magnetic_order": "antiferromagnetic", "kind_of_order_is_decided_in_this_method": true, "net_moment_μB_per_formula_unit": 0.0, "site_moments_μB": {"Ni": [0.75, -0.75], "Ti": [0.03, -0.03]}, "list_of_orders": [{"order": "spins opposed in none of the Ni–Ni pairs at 2.50 Å, none at 7.97 Å and all at 8.01 Å", "energy_meV_per_magnetic_atom": -1.5}, {"order": "spins opposed in none of the Ni–Ni pairs at 2.50 Å, all at 7.97 Å and none at 8.01 Å", "energy_meV_per_magnetic_atom": 0.0}, {"order": "parallel spins", "energy_meV_per_magnetic_atom": 0}, {"order": "spins opposed in none of the Ni–Ni pairs at 2.50 Å, all at 7.97 Å and all at 8.01 Å", "energy_meV_per_magnetic_atom": 1.6}, {"order": "the ground state's order (spins opposed in half of the Ni–Ni pairs at 2.50 Å, half at 7.97 Å and half at 8.01 Å)", "energy_meV_per_magnetic_atom": 4.1}]}, "structure": {"cell": {"a": 8.302, "b": 3.566, "c": 8.99, "beta": 113.09}, "sites": [["K", "2e", 0.2279, 0.25, 0.2508], ["Ni", "2e", 0.0825, 0.25, 0.5963], ["Ti", "2e", 0.6875, 0.25, 0.1615], ["S", "2e", 0.1212, 0.25, 0.8585], ["S", "2e", 0.5287, 0.25, 0.8587], ["S", "2e", 0.7777, 0.25, 0.4493]], "relaxed_in": "r²SCAN", "starting_structure": "a calculated one from the Alexandria database"}, "ground_state": {"method": "r²SCAN", "program": "dft", "energy_above_hull_meV_per_atom": 0}, "notes_on_the_results": {"notes": ["By their coarse meshes of k-points, the list's energies can be several meV off.", "Spins are opposed in half of the Ni–Ni pairs at 2.49 Å and in all at 3.57 Å. The spins form alternating (012) layers, 2.7 Å apart.", "This is the lowest state found from ten collinear starts. The list's distances and energies, per Ni, are from rougher runs with fewer k-points, on the structure relaxed from parallel spins. With the two compared states relaxed and with the full k-points, this state lies 25 meV per Ni below parallel spins. The order that is lowest in the list has no final run to set against this one, so the pattern of the opposed spins is in doubt. The list leaves out the state without moments, which lies at +44.", "In its magnetic order, a distortion strains the crystal by up to 0.3% and shifts atoms by up to 0.08 Å, which is averaged out in the structure that is given. Before that averaging, Ni has 4 S at 2.23 to 2.36 Å."]}}